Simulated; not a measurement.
{"formula": "ZrTi6Bi6", "space_group": "P6/mmm", "property": "barrier to an atom's migration", "of": {"atom": "Bi", "mechanism": "interstitial", "path": "the easiest"}, "method": {"name": "r²SCAN in a supercell, on paths from nudged elastic bands in the learned potential PET-MAD", "program": "The DFT code, with UPET 0.3.1 and ASE 3.30 for the paths", "known_error": ""}, "notes": ["The barrier is the least energy, above the lowest form of one isolated interstitial, at which the hops that were found join into an endless path. The energy to make the interstitial, its binding to other defects, and zero-point motion are left out.", "The supercell has 78 atoms and repeats every 10.0 Å, with the crystal's lattice held. The interstitial is neutral, since the crystal is a metal.", "The potential's own figures and the hops' lengths come from structures that the learned potential PET-MAD relaxed and DFT didn't. The potential was trained on r²SCAN.", "Within one search, any second potential only recalculates the energies, with no atom moved, and its figures aren't given here.", "An element's sites are numbered in the order in which the structure lists them.", "The search follows a limited number of forms and hops, and can miss a lower path.", "Fixed settings of the search for hops, unless a run says otherwise: BFGS relaxes the defect's forms to 0.015 eV/Å or for 150 steps, whichever comes first. Each hop is first relaxed halfway along, in up to 5 of the roomiest ways past the atoms in between. Only hops that may bear on a barrier, and a few more, get a band, by one of those ways. Another way gets one only if its middle lies below that band's top, so a lower way can be missed. A band starts with 5 to 9 images between its ends, and has springs of 1 eV/Å² and the improved tangent. FIRE moves it to 0.3 eV/Å or for 25 steps, and then, with its top image climbing and looser limits for the others, to 0.04 eV/Å or for 80 steps. A band that passes a resting place is split there. A top image that hasn't settled is then moved on its own, by BFGS. A hop is given up if its ends relax to other places, if over 0.12 eV/Å is left on its top image, or if an atom jumps over 2.2 Å between images. In a larger cell BFGS relaxes each form and saddle to 0.01 eV/Å or for 110 steps, with a saddle kept from moving along its unstable mode, or along its band if none is found. It counts as lost there if its fastest atom's distance to one of its 4 nearest neighbours changes by over 0.3 Å. Any band still running 120 minutes into the search is stopped, and so is any relaxation at 180 minutes.", "Fixed settings of the denser bands in PET-MAD: up to 12 hops that still have no saddle, and may decide the easiest path or the barrier that was asked for, get such bands from two starts, and keep the lower. Those have 7 to 35 images between their ends, whatever number the run has set, and springs of 5 eV/Å². FIRE moves them whole for up to 250 steps, and only then do their top images climb, by BFGS. They are given up 220 minutes into the search, and in this potential the search's other two limits on time are 180 minutes longer than usual.", "Fixed settings of DFT's correction of a hop: it takes up to 10 quasi-Newton steps, which start from the potential's force constants and move no atom over 0.2 Å. They end once the next is predicted to change the energy by under 0.02 eV, or 0.06 after the last that is allowed, and that change is added. A saddle whose first forces reach 0.15 eV/Å (rms) is also tested by a step off it, if any step is left.", "The values leave out spin–orbit coupling."], "caution": "Some of these results are doubtful; see the notes after them.", "values": {"barrier_eV": 1.28, "path_crosses_the_crystal": "in the ab plane", "hops_calculated_in_DFT": [{"between": "form A and form B", "atoms_move_by_Å": [3.48, 2.98, 1.53], "saddle_above_the_lowest_form_eV": 1.28}, {"between": "form B and form B", "atoms_move_by_Å": [3.91, 2.42], "saddle_above_the_lowest_form_eV": 1.28}, {"between": "form A and form A", "atoms_move_by_Å": [3.48, 2.92, 1.53, 1.53], "saddle_above_the_lowest_form_eV": 1.28}, {"between": "form A and form B", "atoms_move_by_Å": [3.48, 2.42, 1.53], "saddle_above_the_lowest_form_eV": 1.28}, {"between": "form B and form B", "atoms_move_by_Å": [3.89, 3.01], "saddle_above_the_lowest_form_eV": 1.28}, {"between": "form B and form B", "atoms_move_by_Å": [2.98, 2.42], "saddle_above_the_lowest_form_eV": 1.28}, {"between": "form A and form B", "atoms_move_by_Å": [3.48, 3.01, 1.53], "saddle_above_the_lowest_form_eV": 1.28}, {"between": "form B and form B", "atoms_move_by_Å": [2.98, 2.42], "saddle_above_the_lowest_form_eV": 1.28}, {"between": "form A and form B", "atoms_move_by_Å": [2.98, 2.92, 1.53], "saddle_above_the_lowest_form_eV": 1.28}, {"between": "form A and form B", "atoms_move_by_Å": [2.92, 2.42, 1.53], "saddle_above_the_lowest_form_eV": 1.28}, {"between": "form B and form B", "atoms_move_by_Å": [3.01, 2.98], "saddle_above_the_lowest_form_eV": 1.28}, {"between": "form B and form B", "atoms_move_by_Å": [4.28, 2.42], "saddle_above_the_lowest_form_eV": 1.28}, {"between": "form B and form B", "atoms_move_by_Å": [3.91, 2.98], "saddle_above_the_lowest_form_eV": 1.28}, {"between": "form A and form A", "atoms_move_by_Å": [2.92, 2.92, 1.53, 1.53], "saddle_above_the_lowest_form_eV": 1.28}, {"between": "form B and form B", "atoms_move_by_Å": [3.01, 2.98], "saddle_above_the_lowest_form_eV": 1.28}, {"between": "form A and form B", "atoms_move_by_Å": [3.01, 2.92, 1.53], "saddle_above_the_lowest_form_eV": 1.28}, {"between": "form B and form B", "atoms_move_by_Å": [3.89, 2.98], "saddle_above_the_lowest_form_eV": 1.28}, {"between": "form B and form B", "atoms_move_by_Å": [2.98, 2.98], "saddle_above_the_lowest_form_eV": 1.28}, {"between": "form B and form B", "atoms_move_by_Å": [3.89, 2.98], "saddle_above_the_lowest_form_eV": 1.28}, {"between": "form A and form B", "atoms_move_by_Å": [3.48, 3.01, 1.53], "saddle_above_the_lowest_form_eV": 1.28}, {"between": "form B and form B", "atoms_move_by_Å": [2.42, 2.42], "saddle_above_the_lowest_form_eV": 1.28}, {"between": "form A and form B", "atoms_move_by_Å": [3.48, 2.42, 1.53], "saddle_above_the_lowest_form_eV": 1.28}, {"between": "form A and form B", "atoms_move_by_Å": [3.96, 2.42, 1.53], "saddle_above_the_lowest_form_eV": 1.28}, {"between": "form A and form B", "atoms_move_by_Å": [3.48, 2.98, 1.53], "saddle_above_the_lowest_form_eV": 1.28}], "energy_above_the_lowest_form_eV": {"form A": 0.0, "form B": 0.53}, "neighbours_of_the_atom_that_moves_farthest": {"at_the_limiting_saddle": "4 Bi at 2.82 to 3.05 Å and 4 Ti at 2.83 to 3.09 Å", "nearest_other_atom_there": "Bi at 3.34 Å", "nearest_Bi_when_it_is_on_its_lattice_site": "9 at 3.35 to 3.81 Å"}, "by_the_learned_potential_alone": {"barrier_without_size_correction_eV": null, "energies_along_the_limiting_hop_without_size_correction_eV": [0.33, 0.49, 0.81, 0.93, 0.78, 0.46, 0.38, 0.33, 0.33], "limiting_hop_bows_by_Å": 0.4}}, "structure": {"cell": {"a": 5.802, "c": 9.634}, "sites": [["Zr", "1a", 0, 0, 0], ["Ti", "6i", 0.5, 0, 0.2502], ["Bi", "2c", "1/3", "2/3", 0], ["Bi", "2d", "1/3", "2/3", 0.5], ["Bi", "2e", 0, 0, 0.3109]], "relaxed_in": "r²SCAN", "starting_structure": "a guess, made by putting other elements into another crystal's structure, and relaxing or resizing it with learned potentials"}, "ground_state": {"method": "r²SCAN", "program": "dft", "energy_above_hull_meV_per_atom": 0, "magnetic_order": "none"}, "notes_on_the_results": {"notes": ["As the potential relaxes it in this supercell, without DFT, the interstitial can rest in several forms. Form A is a pair of Bi atoms 2.79 Å apart, in place of one on a site of Bi3. Form B, which is 0.33 eV higher, is at (0.09, 0.19, 0.50), with 5 Bi at 2.83 to 3.13 Å and 4 Ti at 3.18 to 3.21 Å.", "The barrier isn't corrected for the strain between the defect and its periodic copies, which is often worth 0.1 eV. The potential's correction, from a cell of 312 atoms (20.1 Å), wasn't applied, since its energies shift there against each other by up to 0.53 eV, which is more than strain would explain, so the cell's size may matter more than usual. With the larger cell's energies, the potential's own barrier would go from 0.91 to 1.10 eV. No elastic band was run there, and its forms and saddles were only relaxed again, so one of them may have turned into another.", "On the potential's interstitial and saddle, r²SCAN found forces of 0.14 eV/Å (rms). Relaxing them in r²SCAN moved atoms by up to 0.15 Å. That took 1 step for the interstitial and 1 step for the saddle.", "Of 40 candidate hops, the potential has a finished band for 32. The search dropped 6 of the 40 beforehand, for lying over about 5 eV halfway or for sliding to another resting place. With no correction for the cell's size, it has the limiting hop's top at 0.93 eV. The lowest hops that this calculation left to the potential are one from form A to form A, in which the interstitial only turns in place, 2 atoms moving by 1.27 and 1.07 Å, with its top at 0.03 eV; one from form A to form A, in which 3 atoms move together, by 1.91, 1.53 and 1.53 Å, at 0.34 eV; one from form B to form B, of 0.93 Å along ⟨1 −1 0⟩, at 0.35 eV. Those with no finished band include one from form A to form A, in which 3 atoms move, by 3.38, 1.26 and 1.25 Å, whose roughly relaxed middle lies at 1.42 eV.", "Joining hops into one network in all three directions takes 1.58 eV, by a calculation that rests partly on structures which only the potential relaxed.", "The potential's own barrier has no value, since the interstitial's forms shift against each other by 0.34 eV between supercells of 78 and 312 atoms. Taken as they stand, its energies give 0.91 eV in this supercell."]}, "run_times": {"this_property": ["The learned potential PET-MAD, relaxations and nudged elastic bands for an interstitial's hops, then single points of the smaller cell in PET-OMat (79 atoms, at least 32 paths, minima and saddles relaxed again with 313 atoms): 60 min on 16 vCPUs (AMD EPYC).", "The learned potential PET-MAD, finite-difference Hessian to precondition DFT's steps, 26 runs (79 atoms): 56 to 98 s each on 4 vCPUs, summing to 32 min.", "r²SCAN single point, 76 runs (79 atoms, 48 k-points): 86 s to 9.6 min each on 16 vCPUs, summing to 5.9 h.", "Together these used 112 vCPU-hours."]}}